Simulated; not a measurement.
{"formula": "CrMn2As4", "space_group": "C2/m", "property": "orbital make-up of the electronic states", "method": {"name": "r²SCAN, with Löwdin's projections of the states", "program": "our DFT code", "known_error": "In our tests on 61 crystals, our DFT code and VASP agreed within 0.05 eV on a centre and 1 point on a share nine times in ten, but another choice of orbitals often changes a share by 10 to 60% of itself, and typically moves a centre by 0.1 eV, or by 0.3 for an early metal's d and 0.7 for a metal's p."}, "notes": ["Our DFT code projects the states on free atoms' orbitals, made orthogonal by Löwdin's method, and our own script averages over energy, so counts and shares are approximate.", "A shell's centre is the mean energy of the middle 80% of its filled states, over all its element's atoms, and its marks are the means around their 10% and 90% points. Its count includes its share of the bonds, so a formally empty shell has one too.", "Energies are from the Fermi level, and states are counted down to −12 eV, or −17 for Cr 3d, As 4s and As 4p. A shell may have gaps between its marks, so its centre is a mean and needn't be a level. Weight in a distant band can pull a mark far out, and the centre too.", "Densities of states are of both spins, and are converged to about 5%, except beside narrow peaks and in dips. Those at the Fermi level are averaged over about 0.1 eV, so beside a steep edge they take in its tail.", "The rest of the states lies in shells that aren't named, such as most elements' outer s, or in no orbital, as between the atoms. Most metals' empty p shells aren't projected on, so their neighbours' counts and shares take in part of that weight.", "The remaining notes are on the crystal's structure and ground state.", "r²SCAN puts the magnetic metals Cr, Fe and Co too low in energy beside many of their compounds, so one that has been made can seem unstable, most of all where that element is among its competing phases.", "r²SCAN can give a metal moments that are too large, or that the real one lacks, and can choose the wrong order."], "structure": {"cell": {"a": 12.806, "b": 3.588, "c": 6.308, "beta": 118.91}, "sites": [["Cr", "2a", 0, 0, 0], ["Mn", "4i", 0.26, 0, 0.2708], ["As", "4i", 0.1217, 0, 0.4511], ["As", "4i", 0.3723, 0, 0.0367]], "relaxed_in": "r²SCAN", "starting_structure": "a calculated one from the Alexandria database"}, "values": {"filled_shells": {"Cr 3d": {"electrons_per_atom": 5.0, "centre_eV": -2.22, "lower_mark_eV": -5.1, "upper_mark_eV": -0.7}, "Mn 3d": {"electrons_per_atom": 5.6, "centre_eV": -3.01, "lower_mark_eV": -4.6, "upper_mark_eV": -1.4}, "As 4s": {"electrons_per_atom": 1.7, "centre_eV": -10.93, "lower_mark_eV": -12.1, "upper_mark_eV": -7.2}, "As 4p": {"electrons_per_atom": 3.7, "centre_eV": -3.0, "lower_mark_eV": -5.2, "upper_mark_eV": -0.9}}, "states_at_the_fermi_level_per_eV_per_atom": 0.31, "mean_states_per_eV_per_atom_in_ranges_from_the_fermi_level": {"−1.5 to 0 eV": 0.55, "−0.3 to 0 eV": 0.34, "0 to 0.3 eV": 0.29, "0 to 1.5 eV": 0.46}, "shares_at_the_fermi_level_percent": {"As 4p": 53, "Cr 3d": 21, "Mn 3d": 17, "As 4s": 4, "the rest": 4}, "states_at_the_fermi_level_per_eV_per_atom_of_its_element": {"Cr 3d": 0.46, "Mn 3d": 0.19, "As 4s": 0.024, "As 4p": 0.29}}, "ground_state": {"method": "r²SCAN", "program": "our DFT code", "energy_above_hull_meV_per_atom": 81, "magnetic_order": "ferromagnetic"}, "notes_on_the_results": {"notes": ["Within 1.5 eV of the Fermi level the density of states, per eV and atom and averaged over about 0.1 eV, is highest (0.83) at the lower end of that range. Within 1.5 eV of the Fermi level it is lowest (0.28) at +0.20 eV."]}, "run_times": {"this_property": ["Our DFT code, r²SCAN single point with density of states (7 atoms, 700 k-points, 4,332-point k-mesh for the density of states, spin-polarised): 86 s on 16 vCPUs (AMD EPYC)."]}}